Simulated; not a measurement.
{"formula": "W3CrP8", "space_group": "Cm", "property": "magnetic ground state among collinear orders", "method": {"name": "r²SCAN", "program": "dft", "known_error": "On metals of V to Ni other than oxides and halides in our tests, it told rightly whether a magnet has a net moment or is an antiferromagnet in 82 of 96, made strong magnets' net moments 14% too large on average, and gave moments to 13 of 22 that have no magnetic order. Its competing phases and elements may have used any of our builds. Put on one zero, their energies agreed within 0.13 meV per atom in nine of ten, but about one magnetic run in fifty ended in another state."}, "notes": ["The moments are spins alone, and a site's is that within a sphere whose radius is about 0.4 of its atom's shortest bond.", "A label such as W3 counts that element's sites, in the structure's order.", "The values with spin–orbit coupling rest on a further run, with no atom moved and the spins started along c. All the others leave it out.", "r²SCAN puts the magnetic metals Cr, Fe and Co too low in energy beside many of their compounds, so one that has been made can seem unstable, most of all where that element is among its competing phases.", "Plain r²SCAN's moments in the antiferromagnetic metals that we tested were about right where the measured ones are large, but 1 to 2 μB too high where those are about 2 μB or less. Plain r²SCAN also gives moments, small or large, to many metals that have no magnetic order."], "caution": "Some of these results are doubtful; see the notes after them.", "values": {"magnetic_order": "antiferromagnetic", "kind_of_order_is_decided_in_this_method": true, "net_moment_μB_per_formula_unit": 0.0, "site_moments_μB": {"W3": [0.07, -0.07], "Cr": [1.69, -1.69], "P1": [0.04, -0.04], "P2": [0.06, -0.06], "P4": [0.03, -0.03]}, "with_spin_orbit": {"sizes_of_spin_moments_μB": {"Cr": 1.68}}, "without_it_on_the_same_k_points": {"sizes_of_spin_moments_μB": {"Cr": 1.68}}, "list_of_orders": [{"order": "the ground state's order (spins opposed in none of the Cr–Cr pairs at 3.20 Å, all at 4.51 Å and none at 12.87 Å)", "energy_meV_per_magnetic_atom": -10.5}, {"order": "spins opposed in none of the Cr–Cr pairs at 3.20 Å, none at 4.51 Å and all at 12.87 Å", "energy_meV_per_magnetic_atom": -7.3}, {"order": "spins opposed in none of the Cr–Cr pairs at 3.20 Å, all at 4.51 Å and all at 12.87 Å", "energy_meV_per_magnetic_atom": -6.1}, {"order": "parallel spins", "energy_meV_per_magnetic_atom": 0}, {"order": "spins opposed in all of the Cr–Cr pairs at 3.20 Å, half at 4.51 Å and all at 12.87 Å (1.3 μB on Cr)", "energy_meV_per_magnetic_atom": 47}]}, "structure": {"cell": {"a": 8.449, "b": 3.195, "c": 12.877, "beta": 95.36}, "sites": [["W", "2a", 0, 0, 0], ["W", "2a", 0.1071, 0, 0.7889], ["W", "2a", 0.4953, 0, 0.4899], ["Cr", "2a", 0.612, 0, 0.2897], ["P", "2a", 0.1781, 0, 0.1642], ["P", "2a", 0.1998, 0, 0.4347], ["P", "2a", 0.4033, 0, 0.8443], ["P", "2a", 0.4328, 0, 0.1366], ["P", "2a", 0.6756, 0, 0.6536], ["P", "2a", 0.704, 0, 0.9467], ["P", "2a", 0.9067, 0, 0.3428], ["P", "2a", 0.9266, 0, 0.6275]], "relaxed_in": "r²SCAN", "starting_structure": "a calculated one from the Materials Project"}, "ground_state": {"method": "r²SCAN", "program": "dft", "energy_above_hull_meV_per_atom": 52}, "notes_on_the_results": {"notes": ["By their coarse meshes of k-points, the list's energies can be several meV off.", "Spins are parallel out to 3.19 Å, and opposed in all of the Cr–Cr pairs at 4.52 Å and in 2/3 at 6.39 Å. The spins form alternating (100) layers, 4.2 Å apart.", "This is the lowest state found from 14 collinear starts. The list's distances and energies, per Cr, are from rougher runs with fewer k-points, on the structure relaxed from parallel spins. With the two compared states relaxed and with the full k-points, this state lies 14.0 meV per Cr below parallel spins. The list leaves out further states, from +36 up."]}}